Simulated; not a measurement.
{"series": "Ions by the loss of X from Sn(NMe2)X2, in the gas", "what_changes": "the ligand X", "about": "These values are gathered from the members' own records, and the series may have further members that aren't given here. A pair of members is compared in the methods that have both. The methods disagree on it if two put it in opposite orders, each by more than any stated margin, and it's otherwise too close to tell if one is within that margin. Signs are counted likewise. A percentage is null where the mean size is within the margin. Agreement between methods doesn't show that they're right.", "quantities": [{"quantity": "the threshold at 0 K of dissociative attachment, with the electron on what is lost, in eV", "methods_and_checks": ["A threshold is the least energy that an electron has to bring for the parts at rest, with no barrier or resonance calculated, and a negative one means that the step gives out energy. Single points in PySCF, in a triple-zeta basis with diffuse functions (quadruple zeta for CCSD(T)), on ωB97X-D3(BJ) structures, with a shared spin–orbit shift and, unless the value is vertical, zero-point energy. A member may never have been made. Each ion has the lowest form that any start reached. Other isomers weren't searched for, and may lie lower. Thresholds of attachment aren't checked against measurements."], "members": [{"member": "e⁻ + SnH2(NMe2) → SnH(NMe2) + H⁻ (X = H)", "ωB97M-V": 0.73, "PBE0-D3(BJ)": 0.91, "r²SCAN-D4": 0.91, "B2GP-PLYP-D3(BJ)": 0.84, "CCSD(T)": 0.69}, {"member": "e⁻ + SnMe2(NMe2) → SnMe(NMe2) + CH3⁻ (X = Me)", "ωB97M-V": 1.18, "PBE0-D3(BJ)": 1.33, "r²SCAN-D4": 1.3, "B2GP-PLYP-D3(BJ)": 1.16, "CCSD(T)": 1.11}, {"member": "e⁻ + SnCl2(NMe2) → SnCl(NMe2) + Cl⁻ (X = Cl)", "ωB97M-V": -1.37, "PBE0-D3(BJ)": -1.22, "r²SCAN-D4": -1.14, "B2GP-PLYP-D3(BJ)": -1.41, "CCSD(T)": -1.46}], "agreement": {"margin": 0.05, "all methods": {"on_each_member's_sign": {"agree": 3, "disagree": 0}, "on_each_pair's_order": {"agree": 3, "disagree": 0}}, "PBE0-D3(BJ) against ωB97M-V": {"on_each_member's_sign": {"agree": 3, "disagree": 0}, "on_each_pair's_order": {"agree": 3, "disagree": 0}, "mean_difference": 0.16, "mean_absolute_difference_as_percent_of_the_mean_size": 14.6, "mean_absolute_difference_in_changes_between_members_as_percent_of_their_mean_size": 1.2}, "r²SCAN-D4 against ωB97M-V": {"on_each_member's_sign": {"agree": 3, "disagree": 0}, "on_each_pair's_order": {"agree": 3, "disagree": 0}, "mean_difference": 0.177, "mean_absolute_difference_as_percent_of_the_mean_size": 16.2, "mean_absolute_difference_in_changes_between_members_as_percent_of_their_mean_size": 4.3}, "B2GP-PLYP-D3(BJ) against ωB97M-V": {"on_each_member's_sign": {"agree": 3, "disagree": 0}, "on_each_pair's_order": {"agree": 3, "disagree": 0}, "mean_difference": 0.0167, "mean_absolute_difference_as_percent_of_the_mean_size": 5.2, "mean_absolute_difference_in_changes_between_members_as_percent_of_their_mean_size": 5.9}, "CCSD(T) against ωB97M-V": {"on_each_member's_sign": {"agree": 3, "disagree": 0}, "on_each_pair's_order": {"agree": 3, "disagree": 0}, "mean_difference": -0.0667, "mean_absolute_difference_as_percent_of_the_mean_size": 6.1, "mean_absolute_difference_in_changes_between_members_as_percent_of_their_mean_size": 2.0}}}, {"quantity": "the threshold at 0 K of dissociative ionisation, in eV", "methods_and_checks": ["A threshold is the least energy that an electron has to bring for the parts at rest, with no barrier or resonance calculated, and a negative one means that the step gives out energy. Single points in PySCF, in a triple-zeta basis with diffuse functions (quadruple zeta for CCSD(T)), on ωB97X-D3(BJ) structures, with a shared spin–orbit shift and, unless the value is vertical, zero-point energy. A member may never have been made. Each ion has the lowest form that any start reached. Other isomers weren't searched for, and may lie lower. The check that follows covers only the members that are marked as within it. On 16 measured thresholds of dissociative ionisation (of halomethanes, three hydrides and three carbonyls), ωB97M-V is off by a mean of 0.25 eV (2.1%), which passes the limit of 3% that was set beforehand, as do its trends."], "members": [{"member": "e⁻ + SnH2(NMe2) → SnH(NMe2)⁺ + H + 2 e⁻ (X = H)", "ωB97M-V": 9.22, "PBE0-D3(BJ)": 9.11, "r²SCAN-D4": 9.2, "B2GP-PLYP-D3(BJ)": 9.12, "CCSD(T)": 9.28}, {"member": "e⁻ + SnMe2(NMe2) → SnMe(NMe2)⁺ + CH3 + 2 e⁻ (X = Me)", "ωB97M-V": 8.73, "PBE0-D3(BJ)": 8.61, "r²SCAN-D4": 8.49, "B2GP-PLYP-D3(BJ)": 8.63, "CCSD(T)": 8.79}, {"member": "e⁻ + SnCl2(NMe2) → SnCl(NMe2)⁺ + Cl + 2 e⁻ (X = Cl)", "note": "SnCl(NMe2)⁺ keeps 1 imaginary mode, of up to 70i cm⁻¹, which pushing the atoms that way didn't remove.", "ωB97M-V": 10.07, "PBE0-D3(BJ)": 10.05, "r²SCAN-D4": 10.17, "B2GP-PLYP-D3(BJ)": 10.0, "CCSD(T)": 10.07}], "agreement": {"margin": 0.05, "all methods": {"on_each_member's_sign": {"agree": 3, "disagree": 0}, "on_each_pair's_order": {"agree": 3, "disagree": 0}}, "PBE0-D3(BJ) against ωB97M-V": {"on_each_member's_sign": {"agree": 3, "disagree": 0}, "on_each_pair's_order": {"agree": 3, "disagree": 0}, "mean_difference": -0.0833, "mean_absolute_difference_as_percent_of_the_mean_size": 0.9, "mean_absolute_difference_in_changes_between_members_as_percent_of_their_mean_size": 7.5}, "r²SCAN-D4 against ωB97M-V": {"on_each_member's_sign": {"agree": 3, "disagree": 0}, "on_each_pair's_order": {"agree": 3, "disagree": 0}, "mean_difference": -0.0533, "mean_absolute_difference_as_percent_of_the_mean_size": 1.3, "mean_absolute_difference_in_changes_between_members_as_percent_of_their_mean_size": 25.4}, "B2GP-PLYP-D3(BJ) against ωB97M-V": {"on_each_member's_sign": {"agree": 3, "disagree": 0}, "on_each_pair's_order": {"agree": 3, "disagree": 0}, "mean_difference": -0.09, "mean_absolute_difference_as_percent_of_the_mean_size": 1.0, "mean_absolute_difference_in_changes_between_members_as_percent_of_their_mean_size": 2.2}, "CCSD(T) against ωB97M-V": {"on_each_member's_sign": {"agree": 3, "disagree": 0}, "on_each_pair's_order": {"agree": 3, "disagree": 0}, "mean_difference": 0.04, "mean_absolute_difference_as_percent_of_the_mean_size": 0.4, "mean_absolute_difference_in_changes_between_members_as_percent_of_their_mean_size": 4.5}}}, {"quantity": "the threshold at 0 K of dissociative attachment, with the electron on what remains, in eV", "methods_and_checks": ["A threshold is the least energy that an electron has to bring for the parts at rest, with no barrier or resonance calculated, and a negative one means that the step gives out energy. Single points in PySCF, in a triple-zeta basis with diffuse functions (quadruple zeta for CCSD(T)), on ωB97X-D3(BJ) structures, with a shared spin–orbit shift and, unless the value is vertical, zero-point energy. A member may never have been made. Each ion has the lowest form that any start reached. Other isomers weren't searched for, and may lie lower. Thresholds of attachment aren't checked against measurements."], "members": [{"member": "e⁻ + SnH2(NMe2) → SnH(NMe2)⁻ + H (X = H)", "ωB97M-V": 0.89, "PBE0-D3(BJ)": 0.84, "r²SCAN-D4": 0.89, "B2GP-PLYP-D3(BJ)": 0.82, "CCSD(T)": 0.83}, {"member": "e⁻ + SnMe2(NMe2) → SnMe(NMe2)⁻ + CH3 (X = Me)", "ωB97M-V": 0.8, "PBE0-D3(BJ)": 0.77, "r²SCAN-D4": 0.62, "B2GP-PLYP-D3(BJ)": 0.73, "CCSD(T)": 0.72}, {"member": "e⁻ + SnCl2(NMe2) → SnCl(NMe2)⁻ + Cl (X = Cl)", "ωB97M-V": 1.34, "PBE0-D3(BJ)": 1.42, "r²SCAN-D4": 1.54, "B2GP-PLYP-D3(BJ)": 1.31, "CCSD(T)": 1.23}], "agreement": {"margin": 0.05, "all methods": {"on_each_member's_sign": {"agree": 3, "disagree": 0}, "on_each_pair's_order": {"agree": 3, "disagree": 0}}, "PBE0-D3(BJ) against ωB97M-V": {"on_each_member's_sign": {"agree": 3, "disagree": 0}, "on_each_pair's_order": {"agree": 3, "disagree": 0}, "mean_difference": 0.0, "mean_absolute_difference_as_percent_of_the_mean_size": 5.3, "mean_absolute_difference_in_changes_between_members_as_percent_of_their_mean_size": 24.1}, "r²SCAN-D4 against ωB97M-V": {"on_each_member's_sign": {"agree": 3, "disagree": 0}, "on_each_pair's_order": {"agree": 3, "disagree": 0}, "mean_difference": 0.00667, "mean_absolute_difference_as_percent_of_the_mean_size": 12.5, "mean_absolute_difference_in_changes_between_members_as_percent_of_their_mean_size": 70.4}, "B2GP-PLYP-D3(BJ) against ωB97M-V": {"on_each_member's_sign": {"agree": 3, "disagree": 0}, "on_each_pair's_order": {"agree": 3, "disagree": 0}, "mean_difference": -0.0567, "mean_absolute_difference_as_percent_of_the_mean_size": 5.6, "mean_absolute_difference_in_changes_between_members_as_percent_of_their_mean_size": 7.4}, "CCSD(T) against ωB97M-V": {"on_each_member's_sign": {"agree": 3, "disagree": 0}, "on_each_pair's_order": {"agree": 3, "disagree": 0}, "mean_difference": -0.0833, "mean_absolute_difference_as_percent_of_the_mean_size": 8.3, "mean_absolute_difference_in_changes_between_members_as_percent_of_their_mean_size": 9.3}}}]}